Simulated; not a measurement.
{"formula": "ZnFeIrO6", "space_group": "P-31c", "property": "Mössbauer parameters", "of": {"nucleus": "193Ir"}, "method": {"name": "r²SCAN", "program": "dft", "known_error": "These runs use the DFT code's usual PAW data, as the ground state did."}, "notes": ["The hyperfine field rests on the calculated magnetic order, leaves out its orbital and dipolar parts, which can be as large, and isn't given as a value. It has hardly been tested at this nucleus, and may be several times off.", "Spin–orbit coupling is left out, which can move the gradients at and beside Ir. In our tests it moved some heavy elements' by next to nothing, and Bi's in Bi₂Se₃ by over half.", "The gradients are those of the magnetic state, whose order, uneven filling of the orbitals or slight distortion can give a site a gradient or an asymmetry that the structure's symmetry forbids.", "The gradient at Ir depends on how its open d shell is filled, which spin–orbit coupling, left out here, can change. In our tests on four salts of Fe with nearly degenerate d orbitals, the splittings were mostly 1.6 to 3 times too large.", "Where the asymmetry is near 1, the signs and Vzz's axis say little.", "The remaining notes are on the crystal's structure and ground state.", "The magnetic orders were compared without spin–orbit coupling, which is strong on Ir, and can change which is lowest.", "r²SCAN+U can choose the wrong magnetic order, or give one to a crystal that really has none."], "caution": "The crystal's structure or ground state is in some doubt; see the notes after the results.", "structure": {"cell": {"a": 5.008, "c": 8.799}, "sites": [["Zn", "2b", 0, 0, 0], ["Fe", "2c", "1/3", "2/3", 0.25], ["Ir", "2d", "2/3", "1/3", 0.25], ["O", "12i", 0.0035, 0.3527, 0.6318]], "relaxed_in": "r²SCAN+U (U = 2.5 eV on Fe)", "starting_structure": "a calculated one from the Alexandria database"}, "values": {"sites": {"Ir": {"isomer_shift_mm_per_s": 0.79, "quadrupole_splitting_mm_per_s": -1.31, "Vzz_1e21_V_per_m2": -7.46, "asymmetry": 0.94, "Vzz_axis": "at right angles to c", "contact_hyperfine_field_T": null}}}, "ground_state": {"method": "r²SCAN+U", "program": "dft", "energy_above_hull_meV_per_atom": 120, "magnetic_order": "antiferromagnetic", "kind_of_order_is_decided_in_this_method": false}, "notes_on_the_results": {"notes": ["The parameters are for atoms at rest. Velocities are for the γ ray of 73 keV. They are calculated without the U, on the structure and in the magnetic order that r²SCAN+U gave. The splitting has the sign of eQVzz, for the ground level's tabulated quadrupole moment Q of +751 mb (Stone, IAEA, INDC(NDS)-0833, 2021).", "At Ir the calculation gives a contact hyperfine field of size 68.9 T.", "By Löwdin's projections in the DFT code, Ir's d orbitals hold 6.58 electrons, and dxy + dx²−y² − (dxz + dyz)/2 − dz² is −0.02, with z along the axis of Vzz. These counts move charge from anions to cations, so they compare only between sites with like neighbours, and to about 0.03 electron. A positive imbalance makes Vzz more positive, but uneven p orbitals, which aren't counted, often outweigh it.", "The isomer shift is against Ir metal, from the density at the nucleus by a straight line that is fitted to the measured shifts of 7 sites. So few sites make the known error itself unsure, and five of them are complex ions, which we calculated in salts of our own choice.", "The remaining notes are on the crystal's structure and ground state.", "The magnetic order is undecided, since the states that were compared may fill their orbitals differently.", "In its magnetic order, a distortion strains the crystal by up to 1.7% and shifts atoms by up to 0.08 Å, which is averaged out in the structure that is given.", "The electrons with a U may settle in several states, and this is the lowest that a search found in this cell.", "The ground state's band edges weren't searched for again with spin–orbit coupling, so its gap with that may be too wide.", "The crystal has moments on Ir, which has no U, and in our tests on such compounds so narrow a gap in r²SCAN+U was typically a seventh of HSE06's."]}, "run_times": {"this_property": ["r²SCAN single point with electric field gradients (36 atoms, 90 k-points, spin-polarised): 2.4 min on 16 vCPUs (Intel Xeon).", "r²SCAN single point, 3 runs (36 atoms, spin-polarised): from 41 s (24 k-points) to 1.7 min (90 k-points) on 16 vCPUs (AMD EPYC), summing to 4.0 min.", "Together these used 1.7 vCPU-hours."]}}